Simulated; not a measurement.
{"formula": "Ca2Pt3Au4", "space_group": "Fmmm", "property": "electric field gradients and quadrupole couplings", "method": {"name": "r²SCAN", "program": "dft", "known_error": "These runs use's own PAW data, which differ from the ground state's."}, "notes": ["The gradients are for atoms at rest. Vzz is the tensor's principal value of largest size. A coupling is the size of eQVzz/h, for the isotope's tabulated quadrupole moment Q (Stone, IAEA, INDC(NDS)-0833, 2021). A site's number counts its element's sites in the structure's order.", "Spin–orbit coupling is left out, which can move the gradients at and beside Pt and Au. In our tests it moved some heavy elements' by next to nothing, and Bi's in Bi₂Se₃ by over half."], "caution": "Some of these results are doubtful; see the notes after them.", "values": {"sites": {"Ca": {"Vzz_1e21_V_per_m2": 1.03, "asymmetry": 0.46, "isotope": "43Ca", "quadrupole_coupling_size_MHz": 1.02, "highest_NQR_line_MHz": 0.213}, "Pt1": {"Vzz_1e21_V_per_m2": -23.7, "asymmetry": 0.86}, "Pt2": {"Vzz_1e21_V_per_m2": -25.8, "asymmetry": 0.87}, "Au": {"Vzz_1e21_V_per_m2": -19.5, "asymmetry": 0.59, "Vzz_axis": "towards a neighbouring Pt", "isotope": "197Au", "quadrupole_coupling_size_MHz": 258, "highest_NQR_line_MHz": 136}}}, "structure": {"cell": {"a": 5.346, "b": 9.275, "c": 13.762}, "sites": [["Ca", "8i", 0, 0, 0.3731], ["Pt", "4a", 0, 0, 0], ["Pt", "8e", 0.25, 0.25, 0], ["Au", "16m", 0, 0.1593, 0.1731]], "relaxed_in": "r²SCAN", "starting_structure": "a calculated one from the Alexandria database"}, "ground_state": {"method": "r²SCAN", "program": "dft", "energy_above_hull_meV_per_atom": 2, "magnetic_order": "none"}, "notes_on_the_results": {"notes": ["By Löwdin's projections in the DFT code, Au's d orbitals hold 9.72 electrons, and dxy + dx²−y² − (dxz + dyz)/2 − dz² is +0.05, with z along the axis of Vzz. These counts move charge from anions to cations, so they compare only between sites with like neighbours, and to about 0.03 electron. A positive imbalance makes Vzz more positive, but uneven p orbitals, which aren't counted, often outweigh it.", "The gradient at Pt1 and Pt2 is what is left of large parts that cancel.", "The gradient at Au is less sure than the known error says. Those of linear gold(I) were 11 to 38% too small, and those of square-planar gold(III) up to 1.9 mm/s off, most of all where the measured one is near zero.", "At Ca, Pt1 and Pt2, a coarser mesh of k-points may change the gradient by up to a quarter, or by 0.04 × 10²¹ V/m² where it is small.", "We haven't compared a gradient at Pt1 and Pt2 with measurement, so the known error doesn't cover it.", "Where the asymmetry is near 1, Vzz's sign and axis say little."]}, "run_times": {"this_property": ["r²SCAN single point with electric field gradients (9 atoms, 2,592 k-points): 61 s on 16 vCPUs (Intel Xeon).", "r²SCAN single point with electric field gradients on a coarser k-mesh as a check (9 atoms, 1,152 k-points): 2.0 min on 4 vCPUs (Intel Xeon).", "r²SCAN single point (9 atoms, 600 k-points): 39 s on 4 vCPUs (AMD EPYC).", "Together these used 27 vCPU-minutes."]}}